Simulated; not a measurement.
{"formula": "Sn2TaS2", "space_group": "P6_3/mmc", "property": "relaxed structure and formation energy", "method": {"name": "r²SCAN+rVV10", "program": "dft", "known_error": "On layered crystals in our tests, it missed measured formation enthalpies by 0.08 eV per atom and volumes by 1.9% on average. Its competing phases and elements may have used any of our builds. Put on one zero, their energies agreed within 0.13 meV per atom in nine of ten, but about one magnetic run in fifty ended in another state."}, "notes": ["A learned potential took the relaxation's first steps, and DFT finished it. No distortion of lower symmetry was looked for, except any that an order of spins or orbitals brings, so the crystal may be unstable against one.", "The values with spin–orbit coupling rest on a further run, with no atom moved. All the others leave it out.", "The hull is built from a list of measured and predicted phases of these elements, in the same method. Most of those were relaxed by a learned potential and then loosely by DFT, which in a few left the potential's cell as it was.", "In our tests the cohesive energies of 22 transition metals missed by 0.4 eV per atom on average, and a compound carries its elements' errors in proportion.", "The states at the Fermi level are averaged over about 0.1 eV.", "The formation energy is relative to grey Sn, bcc Ta and orthorhombic S₈.", "Our list of phases has no other structure of this formula, so none was compared.", "The relaxed crystal is itself among the listed phases, one from the Materials Project."], "structure": {"cell": {"a": 3.305, "c": 23.801}, "sites": [["Sn", "4f", "1/3", "2/3", 0.0565], ["Ta", "2c", "1/3", "2/3", 0.25], ["S", "4f", "1/3", "2/3", 0.6845]], "relaxed_in": "r²SCAN+rVV10", "before_relaxation": {"source": "a calculated one from the Alexandria database", "space_group": "P6_3/mmc", "cell": {"a": 3.327, "c": 24.152}, "sites": [["Sn", "4f", "1/3", "2/3", 0.0572], ["Ta", "2c", "1/3", "2/3", 0.25], ["S", "4f", "1/3", "2/3", 0.6851]]}}, "values": {"formation_energy_eV_per_atom": -0.665, "energy_above_hull_meV_per_atom": 114, "cohesive_energy_eV_per_atom": 4.95, "band_gap_eV": 0.0, "states_at_fermi_level_per_eV_per_atom": 0.36, "unenhanced_sommerfeld_coefficient_mJ_per_K2_per_mol_of_atoms": 0.85, "density_g_per_cm3": 7.11, "volume_Å3_per_atom": 22.52, "magnetic_order": "none", "formation_energy_with_spin_orbit_eV_per_atom": -0.661, "band_gap_with_spin_orbit_eV": 0.0, "states_at_fermi_level_with_spin_orbit_per_eV_per_atom": 0.44, "dimensions_of_bonding": 2, "is_polar": false, "nearest_neighbours_Å": {"Ta–S": 2.46, "Sn–Sn": 3.3}, "neighbours": {"Sn": "9 Sn (3 at 3.30 and 6 at 3.31 Å)", "Ta": "6 S at 2.46 Å and 6 Ta at 3.31 Å [TaS₆ trigonal prism]", "S": "3 Ta at 2.46 Å"}, "lowest_mixture_of_other_formulas": [{"formula": "SnTaS2", "space_group": "P6_3/mmc", "share_of_atoms": 0.8, "formation_energy_eV_per_atom": -0.974, "structure_is_from": "the Materials Project"}, {"formula": "Sn", "share_of_atoms": 0.2}], "energy_above_that_mixture_meV_per_atom": 114}, "notes_on_the_results": {"notes": ["Through its 6 S, Ta shares edges with 6 Ta. That count leaves out Sn.", "The strongest bonds, judged by their lengths, form layers, and the shortest contact between those is Sn–S at 3.59 Å.", "No lower state came from starting with parallel or opposed spins. The first, coarse run had moments, which died in the relaxation."]}, "run_times": {"relaxation_and_ground_state": ["The learned potential PET-MAD, first guess at the structure, which DFT may not use (10 atoms): 12 s on 4 vCPUs (AMD EPYC).", "r²SCAN+rVV10 single point, 7 runs (10 atoms): from 8 s (49 k-points, spin-polarised) to 45 s (242 k-points, spin-polarised, light settings) on 4 vCPUs (AMD EPYC), summing to 2.0 min.", "r²SCAN+rVV10 single point, 2 runs (20 atoms, 108 k-points, spin-polarised, light settings): 13 to 16 s each on 16 vCPUs (AMD EPYC).", "r²SCAN+rVV10 relaxation, 3 runs (10 atoms): from 13 s (675 k-points, 6 steps) to 23 s (242 k-points, spin-polarised, 9 steps) on 16 vCPUs (AMD EPYC), summing to 52 s.", "r²SCAN+rVV10 single point with band energies (10 atoms, 288 k-points, bands at 106 k-points): 8 s on 16 vCPUs (AMD EPYC).", "r²SCAN+rVV10 single point with density of states (10 atoms, 162 k-points, 1,296-point k-mesh for the density of states): 8 s on 16 vCPUs (AMD EPYC).", "r²SCAN+rVV10+SOC single point with density of states (10 atoms, 162 k-points, 1,296-point k-mesh for the density of states): 21 s on 16 vCPUs (AMD EPYC).", "Together these used 40 vCPU-minutes."]}}